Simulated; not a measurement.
{"formula": "WTeCl9", "space_group": "P-1", "property": "band gap and magnetic moments under pressure", "method": {"name": "r²SCAN+U+rVV10 (U = 3 eV on W), from cells of slightly less and more volume with the shape and atoms relaxed, at 0 K", "program": "dft", "known_error": "In our tests of r²SCAN on nine mostly stiff crystals without moments, the gap's dE/d ln V was on average 1.0 eV from the measured one and its dE/dP 7 meV per GPa, though a soft crystal's error per GPa can be many times that, and those tests say nothing of a magnet's slopes."}, "notes": ["Its molecules, chains or layers are only weakly bound to one another, so the modulus, and any slope per GPa, is rough.", "The slopes leave out spin–orbit coupling, which can change them.", "The remaining notes are on the crystal's structure and ground state.", "The magnetic orders were compared without spin–orbit coupling, which is strong on W, and can change which is lowest.", "r²SCAN+U+rVV10 can choose the wrong magnetic order, or give one to a crystal that really has none.", "A U can give moments to a compound with one d electron that really has none, as it does the metal SrVO₃, and VO₂, whose ions really pair."], "caution": "The crystal's structure or ground state is in some doubt; see the notes after the results.", "structure": {"cell": {"a": 6.3, "b": 9.165, "c": 11.06, "alpha": 73.57, "beta": 74.67, "gamma": 88.82}, "sites": [["W", "2i", 0.073, 0.2573, 0.2964], ["Te", "2i", 0.3738, 0.3273, 0.8327], ["Cl", "2i", 0.0001, 0.3037, 0.0882], ["Cl", "2i", 0.067, 0.4947, 0.6947], ["Cl", "2i", 0.1688, 0.2472, 0.4818], ["Cl", "2i", 0.1888, 0.1084, 0.8329], ["Cl", "2i", 0.2278, 0.0315, 0.2848], ["Cl", "2i", 0.2718, 0.8549, 0.6113], ["Cl", "2i", 0.3774, 0.8072, 0.0622], ["Cl", "2i", 0.3993, 0.6379, 0.3765], ["Cl", "2i", 0.4262, 0.3893, 0.1697]], "relaxed_in": "r²SCAN+U+rVV10 (U = 3 eV on W)", "starting_structure": "a calculated one from the Materials Project"}, "values": {"gap_slope_with_pressure_meV_per_GPa": -78.8, "gap_slope_with_log_volume_eV": 1.07, "least_direct_gap_slope_with_log_volume_eV": 1.23, "log_moment_slope_with_log_volume": -0.02, "hydrostatic_bulk_modulus_GPa": 13.6}, "ground_state": {"method": "r²SCAN+U+rVV10", "program": "dft", "energy_above_hull_meV_per_atom": 6, "band_gap_eV": 1.18, "band_gap_with_spin_orbit_eV": 1.12, "magnetic_order": "ferromagnetic", "kind_of_order_is_decided_in_this_method": false}, "notes_on_the_results": {"notes": ["With 2% less and more volume (steps of 0.02 in ln V), and the shape and atoms relaxed, in the same magnetic order, the pressure changes by +0.30 and −0.25 GPa, which is a bulk modulus of 13.6 GPa. Each 1% of volume changes a by 0.36%, b by 0.31% and c by 0.34%, and the angles too.", "The r²SCAN+U+rVV10 gap changes by −22 meV when squeezed and by +21 meV when stretched, so dE/d ln V is 1.07 eV and dE/dP is −78.8 meV per GPa.", "The least direct gap changes by −25 meV when squeezed and by +24 meV when stretched, so its dE/d ln V is 1.23 eV and its dE/dP is −90.1 meV per GPa.", "The integral of the spin density's size, which is 0.11 μB per atom, changes by +0.05% when squeezed and by −0.02% when stretched, so d ln m/d ln V is −0.02. The net moment doesn't change.", "The remaining notes are on the crystal's structure and ground state.", "The magnetic order is undecided, since the lowest states are too close to rank with confidence.", "The gap depends on the order: in r²SCAN+U+rVV10 and on the same k-points, another state, with opposed spins and no net moment, has a gap that is 0.17 eV wider.", "The gap in r²SCAN+U+rVV10 may be too narrow, but a U on Mo or W can also open a gap in a crystal that is really a metal."]}, "run_times": {"this_property": ["r²SCAN+U+rVV10 relaxation in a fixed cell, 11 runs (22 atoms, 60 k-points, spin-polarised): from 19 s (1 step) to 4.1 min (8 steps) on 16 vCPUs, summing to 22 min.", "r²SCAN+U+rVV10 single point with band energies, 3 runs (22 atoms, 60 k-points, bands at 83 k-points, spin-polarised): 32 s to 2.2 min each on 16 vCPUs, summing to 4.4 min.", "Together these used 7.1 vCPU-hours."]}}